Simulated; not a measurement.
{"formula": "MgTi3N4", "space_group": "Cmmm", "property": "vacancy", "of": {"defect": "Mg vacancy", "charge": 0}, "method": {"name": "r²SCAN supercell, relaxed in a fixed cell", "program": "dft", "known_error": "In 25 pure metals the vacancy's energy was 0.3 eV from the measured one on average and up to 1.1 eV off; no alloy or metallic compound was checked, and of magnetic compounds only two oxides, whose O vacancies were 0.3 and 0.9 eV too high."}, "notes": ["It is in a supercell of 96 atoms that repeats every 10.4 Å.", "In the compound the chemical potential of Mg is at most its element's, and wherever it is lower, the vacancy costs less by as much."], "structure": {"cell": {"a": 6.01, "b": 8.48, "c": 2.995}, "sites": [["Mg", "2a", 0, 0, 0], ["Ti", "2b", 0.5, 0, 0], ["Ti", "4f", 0.25, 0.25, 0.5], ["N", "4h", 0.2583, 0, 0.5], ["N", "4i", 0, 0.2521, 0]], "relaxed_in": "r²SCAN", "starting_structure": "a calculated one from the Alexandria database"}, "values": {"formation_energy_with_its_atom_put_in_its_element_eV": 2.31, "the_same_with_no_atom_moved_eV": 3.01, "element_as": "hcp Mg (space group P6_3/mmc)", "change_of_net_moment_muB": 0.0}, "ground_state": {"method": "r²SCAN", "program": "dft", "energy_above_hull_meV_per_atom": 0, "magnetic_order": "none"}, "notes_on_the_results": {"notes": ["Relaxing moves the nearest atoms: 6 N by 0.05 Å outwards.", "A learned potential (PET-OMat) gave DFT its first guess, and found no other low minimum by pushing the atoms around this vacancy."]}, "run_times": {"this_property": ["The learned potential PET-OMat, relaxations of a supercell with a vacancy (95 atoms, 1 defect position): 47 s on 16 vCPUs (AMD EPYC).", "r²SCAN relaxation in a fixed cell, 2 runs (3×3×3 k-mesh): 33 s (96 atoms, 5 steps) and 48 s (95 atoms, 4 steps) on 16 vCPUs.", "r²SCAN single point, 3 runs (95 atoms): from 44 s (3×3×3 k-mesh, spin-polarised) to 63 s (192 k-points) on 16 vCPUs (AMD EPYC), summing to 2.5 min.", "r²SCAN single point (95 atoms, 3×3×3 k-mesh): 41 s on 4 vCPUs (Intel Xeon 6975P-C).", "r²SCAN single point, 2 runs (8 atoms): 4 s (324 k-points) and 16 s (2,304 k-points) on 4 vCPUs (Intel Xeon 6975P-C).", "Together these used 78 vCPU-minutes.", "Its runs, timed or not, include those on the perfect crystal, but not any shared ones behind its element's energy."]}}